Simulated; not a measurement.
{"formula": "YCd2SbO6", "space_group": "R3", "property": "refractive index and optical absorption", "method": {"name": "r²SCAN by independent particles, moved to HSE06's gap, without excitons, local fields, phonons or spin–orbit coupling", "program": "dft", "known_error": "In our tests on 54 crystals with direct gaps over 1.2 eV, it missed the refractive index measured below the gap by 3% on average, while Abbe numbers were about a quarter too high, and absorption near the edge was often only half the measured."}, "notes": ["If p, d or f levels of Sb form a band edge, spin–orbit coupling mixes them, which can brighten a weak or forbidden transition, though not one that parity forbids, and can shrink the spread between polarisations.", "The onsets share the error of HSE06's gap. In our tests on 31 oxides and halides of Zn, Cd, Ga, In, Ge, Sn or Sb, HSE06's gap was nearly always narrower than the measured one, by 0.55 eV on average.", "The remaining notes are on the crystal's structure and ground state.", "The gap in r²SCAN is typically 20 to 30% too narrow, by our tests."], "structure": {"cell": {"a": 5.599, "c": 14.551}, "sites": [["Y", "3a", 0, 0, 0], ["Cd", "3a", 0, 0, 0.2231], ["Cd", "3a", 0, 0, 0.7279], ["Sb", "3a", 0, 0, 0.5055], ["O", "9b", 0.0297, 0.7352, 0.5913], ["O", "9b", 0.0584, 0.3441, 0.1003]], "relaxed_in": "r²SCAN", "starting_structure": "a calculated one from the Alexandria database"}, "values": {"refractive_index_at_long_wavelengths": 1.97, "electronic_permittivity": 3.87, "refractive_index_at_589_nm": 2.01, "refractive_index_at_589_nm_by_polarisation": {"across c": 2.02, "along c": 1.98}, "birefringence_at_long_wavelengths": 0.041, "birefringence_at_589_nm": 0.044, "abbe_number": 32, "onset_of_direct_absorption_at_1_per_μm_eV": 4.17, "onset_above_band_gap_eV": 0.67, "onset_of_direct_absorption_at_10_per_μm_eV": 4.7, "direct_absorption_at_589_nm_per_μm": 0, "efficiency_of_an_ideal_solar_cell_0.5_μm_thick_by_direct_absorption_percent": 0.1}, "ground_state": {"method": "r²SCAN", "program": "dft", "energy_above_hull_meV_per_atom": 6, "magnetic_order": "none"}, "notes_on_the_results": {"notes": ["Every transition is moved up by 1.00 eV, which makes the least direct gap 3.51 eV, as in HSE06. That is also its band gap.", "The transition across r²SCAN's least direct gap, at Γ, is weak: its Kane energy 2|p|²/m is 0.06 eV, as a mean over polarisations (0.09 across c and 0.00 along c). That is summed over the 2 transitions within about 0.03 eV of the lowest. The first transition at that point whose mean Kane energy is 1 eV or more lies 0.66 eV higher.", "Direct absorption that is under 1 per μm, but can still matter in a thick piece, begins at the least direct gap of 3.51 eV.", "Some polarisation reaches 1 per μm at 4.16 eV, and at 4.24 eV all of them do, a spread of 0.08 eV. By axis, it is first reached at 4.24 eV across c and 4.16 eV along c.", "Up to 11 eV, the mean ε₂, smoothed by 0.1 eV, has peaks of 2.9 at 7.0 eV, 4.3 at 8.5 eV and 4.7 at 9.7 eV."]}, "run_times": {"this_property": ["HSE06 single point (10 atoms, 4×4×4 k-mesh): 11 s on 16 vCPUs (Intel Xeon).", "r²SCAN single point with independent-particle optics (10 atoms, 5×5×5 k-mesh, 86 bands, k·p interpolation between the k-points): 44 s on 4 vCPUs (Intel Xeon).", "r²SCAN single point with independent-particle optics (10 atoms, 5×5×5 k-mesh, 1 k-point for the optics, 22 empty bands): 21 s on 4 vCPUs (Intel Xeon).", "Together these used 7.3 vCPU-minutes."]}}